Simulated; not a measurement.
{"formula": "CeFe4P12", "space_group": "Im-3", "property": "relaxed structure and ground state", "method": {"name": "LAK", "program": "VASP 6.6.1", "in_general": "The crystal is relaxed with density functional theory in VASP, a plane-wave PAW code, using LAK, a meta-GGA functional, with spin. DFT starts from a learned potential's guess (PET-MAD or PET-OMat) where that lies near the starting structure, and from the starting structure too where the guess goes far. A few collinear magnetic orders are tried wherever a moment survives, and the relaxation keeps the starting symmetry unless such an order lowers it. All this is at 0 K, for perfectly ordered crystals, without zero-point energy, spin–orbit coupling, a Hubbard U or long-range dispersion forces. VASP gives the energies, forces and stresses, and our own optimiser moves the atoms and the cell, with the stress corrected for the finite cutoff."}, "notes": ["Ce's 4f electrons are in the valence. Functionals often place such levels poorly, and we haven't tested LAK on them."], "values": {"volume_Å3_per_atom": 14.11, "density_g_per_cm3": 5.09, "formation_energy_eV_per_atom": -0.342, "band_gap_eV": 0.0, "magnetic_order": "ferrimagnetic", "net_spin_moment_μB_per_formula_unit": 0.01, "largest_atomic_spin_moment_μB": 0.64}, "structure": {"cell": {"a": 7.828}, "sites": [["Ce", "2a", 0, 0, 0], ["Fe", "8c", 0.25, 0.25, 0.25], ["P", "24g", 0, 0.1478, 0.3538]], "relaxed_in": "LAK", "starting_structure": "a calculated one from the Materials Project", "before_relaxation": {"space_group": "Im-3", "cell": {"a": 7.751}, "sites": [["Ce", "2a", 0, 0, 0], ["Fe", "8c", 0.25, 0.25, 0.25], ["P", "24g", 0, 0.1509, 0.3515]]}}, "notes_on_the_results": {"notes": ["Relaxed CeFe₄P₁₂: space group Im-3, 17 atoms in the primitive cell, 14.11 Å³ per atom, 5.09 g/cm³", "Neighbours: Ce has 12 P at 3.00 Å and 8 Fe at 3.39 Å [distorted CeP₁₂ icosahedron]. Fe has 6 P at 2.27 Å and 2 Ce at 3.39 Å [FeP₆ octahedron, angles 82 to 98°]. P has 2 Fe at 2.27 Å, 2 P at 2.29 and 2.31 Å and 1 Ce at 3.00 Å. The shortest Fe–Fe distance is 3.91 Å.", "Formation energy: −0.342 eV per atom, from fcc Ce (space group Fm-3m, antiferromagnetic in LAK), ferromagnetic bcc Fe (space group Im-3m) and black P (space group Cmce; measured enthalpies usually start from red P or else from white P, which lies higher).", "Magnetism: ferrimagnetic, with a net moment of 0.01 μB per formula unit (μ₀M = 0.001 T). The moments within atomic spheres, whose radii are about 0.4 of each atom's shortest bond and so grow with it, are Ce 0.64, Fe −0.18 μB. They are largely cancelled by an opposed spin that is spread over the other atoms and between them.", "This is the lowest state found from 12 collinear starts (one more did not converge). On the structure relaxed from parallel spins, rougher runs with fewer k-points give the states these energies in meV per Ce, by the share of pairs that are opposed: all of Ce–Ce at 6.78 Å (no moment on Fe), −2.7; this order (none of Ce–Ce at 6.78 Å and all of Ce–Fe at 3.39 Å), 0; no moments, +29. With each relaxed and with the full k-points, none of them lies lower. Some spins of a parallel start turned over by themselves, so there is no relaxed parallel state to compare with. One of the rougher runs did end with its spins parallel on Ce with Fe opposed (0.2 μB on Ce and no moment on Fe), at +30 on the list's scale. The list leaves out further states, from +30 up.", "Band gap (LAK): none, as the valence and conduction bands overlap, by at least 0.12 eV. The density of states at the Fermi level, averaged over about 0.1 eV, is 0.04 per eV per atom. Its spin polarisation is 69%, in favour of the spin of the positive moments. It is on the verge of being a half-metal, and isn't counted as one: the spin of the positive moments has a gap of 0.05 eV, with the Fermi level within 0.05 eV of its lower edge."]}, "run_times": {"this_calculation": ["VASP, LAK single point, 9 runs (17 atoms, light settings): from 17 min (5×5×5 k-mesh, spin-polarised) to 2.4 h (108 k-points, spin-polarised) on 4 vCPUs, summing to 9.0 h.", "VASP, LAK single point, 10 runs (spin-polarised): from 8.1 min (17 atoms, 5×5×5 k-mesh, light settings) to 4.5 h (34 atoms, 54 k-points, light settings) on 16 vCPUs, summing to 16 h.", "The learned potential PET-OMat, finite-difference Hessian to precondition DFT's relaxation, 4 runs (17 atoms): 8 to 12 s each on 4 vCPUs (Intel Xeon), summing to 38 s.", "VASP, LAK relaxation, 4 runs (17 atoms, spin-polarised): from 12 min (5×5×5 k-mesh, 3 steps) to 39 min (4×4×4 k-mesh, 5 steps) on 16 vCPUs, summing to 85 min.", "VASP, LAK single point, unfinished (34 atoms, 54 k-points, spin-polarised, light settings): 6.0 h on 16 vCPUs (AMD EPYC).", "VASP, LAK single point with band energies (17 atoms, 6×6×6 k-mesh, bands at 129 k-points, spin-polarised): 98 min on 16 vCPUs (AMD EPYC).", "Together these used 439 vCPU-hours."]}}